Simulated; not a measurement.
{"formula": "NaTl2US4", "space_group": "P2/m", "property": "magnetic ordering temperature, exchange couplings and magnons", "method": {"name": "r²SCAN+rVV10 fit to collinear orders' energies, with a classical Monte Carlo", "program": "The DFT code and UppASD 6.0.2", "known_error": "Our tests had too few crystals with such spins to give its error."}, "notes": ["The couplings are from the energies of collinear orders, with the relaxed crystal held. 16 runs were made, in cells of up to 32 atoms. The k-meshes have 24 to 48 points.", "The Curie–Weiss temperature is much rougher than an ordering temperature, and can have the wrong sign where couplings compete.", "With the same couplings, quantum spins S would have mean-field and Curie–Weiss temperatures (S + 1)/S times as large as these classical ones.", "The remaining notes are on the crystal's structure and ground state.", "A partly filled 5f shell has several states in r²SCAN, and a calculation can end in one that is up to 0.1 eV per atom above the lowest, with another gap and another ranking of the magnetic orders.", "The ground state's moments on uranium are the spins alone, without the orbital moments that spin–orbit coupling brings. The real moments on uranium, and their order, may be quite different, or they may vanish.", "r²SCAN puts the filled 5f levels of uranium too high and the empty ones too low, so the real gap may be much wider than r²SCAN's.", "With spin–orbit coupling a gap in r²SCAN+rVV10 is usually too narrow, so it needn't be nearer the real one than the gap without.", "r²SCAN+rVV10 can choose the wrong magnetic order, or give one to a crystal that really has none."], "caution": "Some of these results are doubtful; see the notes after them.", "structure": {"cell": {"a": 6.842, "b": 4.066, "c": 7.695, "beta": 107.11}, "sites": [["Na", "1a", 0, 0, 0], ["Tl", "1f", 0, 0.5, 0.5], ["Tl", "1g", 0.5, 0, 0.5], ["U", "1e", 0.5, 0.5, 0], ["S", "2m", 0.2846, 0, 0.8019], ["S", "2n", 0.2681, 0.5, 0.2022]], "relaxed_in": "r²SCAN+rVV10", "starting_structure": "a calculated one from the Alexandria database"}, "values": {"neel_temperature_K": null}, "ground_state": {"method": "r²SCAN+rVV10", "program": "dft", "energy_above_hull_meV_per_atom": 13, "magnetic_order": "antiferromagnetic"}, "notes_on_the_results": {"notes": ["Those differ slightly, which adds to the error of any difference between the runs, and can by itself fail a check.", "The fit is too poor for any of the figures below to be given as a value. Such a misfit comes from couplings of more than two spins, from orbitals that are filled differently in different orders, or from longer couplings than could be fitted.", "They are fitted to E = −Σ J e·e over pairs of unit vectors, so a positive J favours parallel spins. There are 5 couplings, out to 8.1 Å, which take in those of longer bonds. Of the couplings, 4 are too small to tell from none, and taken as none. The fit misses the energies by 0.85 meV per spin, where those energies span 9.2 meV per spin. The spins are U 1.0 μB, by the orders' net moments. Spin–orbit coupling is left out, and the functional describes the f moments of U badly, so what follows may be far from the truth.", "The chief couplings in meV, each with the first atom's number of such neighbours and how their spins lie: U–U −3.92 (2 at 4.07 Å, opposed).", "All of one atom's couplings add up to: U +7.85 meV. In such a sum each counts as positive where it favours this order. In the model, parallel spins lie 7.8 meV per spin above this order, with the structure held.", "In the model this order is stable against every small turn, so no spiral, canting or other order lies lower.", "In a classical Monte Carlo (UppASD) it orders at 0.99 K, against 30 K in mean field. Its couplings of over a twentieth of the strongest join the spins only into chains. The Monte Carlo's figure then rests on what little holds the order together, and on the shape of the sample that was simulated, so it isn't given as a value. Whether and where the real crystal orders would also depend on quantum fluctuations and on the anisotropy, which is left out. The Curie–Weiss temperature is −30 K for these classical spins.", "Magnons, by UppASD's linear spin-wave theory without anisotropy: their band is 16 meV wide, and long waves travel at 9.7 km/s in the fastest direction. The long waves' speed in the slowest direction couldn't be settled."]}, "run_times": {"this_property": ["r²SCAN+rVV10 single point, 6 runs (spin-polarised): from 12 s (16 atoms, 48 k-points) to 36 s (32 atoms, 24 k-points) on 16 vCPUs (Intel Xeon), summing to 2.0 min.", "r²SCAN+rVV10 single point, 10 runs (spin-polarised): from 38 s (16 atoms, 48 k-points) to 2.3 min (32 atoms, 24 k-points) on 16 vCPUs (Intel Xeon), summing to 10 min.", "UppASD, classical Heisenberg Monte Carlo temperature scan with the model's ground state and spin waves (2 spins and 2 couplings per cell, supercells of some thousands of spins): 30 s on 16 vCPUs (AMD EPYC).", "Together these used 3.4 vCPU-hours."]}}